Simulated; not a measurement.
{"formula": "Mn2Fe4Ge2C", "space_group": "Fmmm", "property": "plasma frequency and Fermi velocity", "method": {"name": "r²SCAN", "program": "The DFT code and BoltzTraP2 26.3.1", "known_error": "In our tests on 28 metals, its plasma frequencies missed the measured ones by 13% in the median and were mostly too high, most of all in the magnets Fe and FeSn, at 1.7 and 2.6 times the measured."}, "notes": ["BoltzTraP2 interpolated the bands from 1099 irreducible k-points. The sums over the Fermi surface are at 300 K, without spin–orbit coupling. The plasma frequency is Drude's, unscreened. All electrons are taken to have one mean free path λ, which isn't calculated. Correlations that make electrons heavier are left out.", "These are the figures of the magnetic order that is given, and can change much with that order.", "The remaining notes are on the crystal's structure and ground state.", "r²SCAN puts the magnetic metals Cr, Fe and Co too low in energy beside many of their compounds, so one that has been made can seem unstable, most of all where that element is among its competing phases.", "r²SCAN can give a metal moments that are too large, or that the real one lacks, and can choose the wrong order."], "caution": "The crystal's structure or ground state is in some doubt; see the notes after the results.", "structure": {"cell": {"a": 6.829, "b": 7.786, "c": 8.187}, "sites": [["Mn", "8i", 0, 0, 0.2389], ["Fe", "8g", 0.2897, 0, 0], ["Fe", "8h", 0, 0.2473, 0], ["Ge", "8f", 0.25, 0.25, 0.25], ["C", "4a", 0, 0, 0]], "relaxed_in": "r²SCAN", "starting_structure": "a calculated one from the Alexandria database"}, "values": {"plasma_frequency_eV": 2.43, "rms_fermi_velocity_1e5_m_per_s": 2.6, "resistivity_times_mean_free_path_1e-16_ohm_m2": 23.8, "lowest_plasma_frequency_eV": 2.15, "highest_plasma_frequency_eV": 2.8, "resistivity_times_mean_free_path_along_best_axis_1e-16_ohm_m2": 20.0, "resistivity_times_mean_free_path_along_worst_axis_1e-16_ohm_m2": 26.8}, "ground_state": {"method": "r²SCAN", "program": "dft", "energy_above_hull_meV_per_atom": 135, "magnetic_order": "antiferromagnetic"}, "notes_on_the_results": {"notes": ["The plasma frequency is 2.80 eV along c, 2.29 along a and 2.15 along b, with a root mean square of 2.43. On their own k-mesh, these sums have 0.40 states per eV and atom at the Fermi level.", "The resistivity times λ is 20.0 × 10⁻¹⁶ Ω m² along c, 25.8 along a and 26.8 along b, with a harmonic mean of 23.8.", "The remaining notes are on the crystal's structure and ground state.", "The crystal's relaxation began in space group I4/mmm with 9 atoms in the primitive cell, and didn't keep that symmetry.", "Against the structure on which the magnetic orders were first compared, the lowest one's relaxation strains the crystal by up to 7.2% and shifts atoms by up to 0.18 Å."]}, "run_times": {"this_property": ["r²SCAN single point with band energies, 9 runs (18 atoms, 432 k-points, spin-polarised): from 26 s (bands at 63 k-points) to 91 s (bands at 320 k-points) on 16 vCPUs (AMD EPYC), summing to 9.2 min.", "BoltzTraP2, band interpolation and Boltzmann transport, 4 runs (18 atoms, 16 bands): from 3 s (63 irreducible k-points) to 13 s (1,099 irreducible k-points) on 4 vCPUs (AMD EPYC), summing to 23 s.", "Together these used 2.5 vCPU-hours."]}}